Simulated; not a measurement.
{"formula": "Hf2Pd3Ag", "space_group": "P4mm", "property": "relaxed structure and formation energy", "method": {"name": "r²SCAN", "program": "dft", "known_error": "On alloys and other crystals with few anions or none in our tests, it missed measured formation enthalpies by 0.05 eV per atom and volumes by 1.5% on average. Its competing phases and elements may have used any of our builds. Put on one zero, their energies agreed within 0.13 meV per atom in nine of ten, but about one magnetic run in fifty ended in another state."}, "notes": ["A learned potential took the relaxation's first steps, and DFT finished it. No distortion of lower symmetry was looked for, except any that an order of spins or orbitals brings, so the crystal may be unstable against one.", "The values with spin–orbit coupling rest on a further run, with no atom moved. All the others leave it out.", "The hull is built from a list of measured and predicted phases of these elements, in the same method. Most of those were relaxed by a learned potential and then loosely by DFT, which in a few left the potential's cell as it was.", "In our tests the cohesive energies of 22 transition metals missed by 0.4 eV per atom on average, and a compound carries its elements' errors in proportion.", "The states at the Fermi level are averaged over about 0.1 eV.", "A label such as Hf1 counts that element's sites, in the structure's order.", "The formation energy is relative to hcp Hf, fcc Pd (ferromagnetic in r²SCAN, unlike the real metal; the moments lower that metal by about 10 meV per Pd atom) and fcc Ag.", "Our list of phases has no other structure of this formula, so none was compared."], "structure": {"cell": {"a": 3.443, "c": 8.703}, "sites": [["Hf", "1a", 0, 0, 0], ["Hf", "1b", 0.5, 0.5, 0.4815], ["Pd", "1a", 0, 0, 0.3247], ["Pd", "1a", 0, 0, 0.6493], ["Pd", "1b", 0.5, 0.5, 0.1452], ["Ag", "1b", 0.5, 0.5, 0.8174]], "relaxed_in": "r²SCAN", "before_relaxation": {"source": "a calculated one from the Open Quantum Materials Database", "space_group": "P4mm", "cell": {"a": 3.465, "c": 8.74}, "sites": [["Hf", "1a", 0, 0, 0], ["Hf", "1b", 0.5, 0.5, 0.4816], ["Pd", "1a", 0, 0, 0.3249], ["Pd", "1a", 0, 0, 0.6481], ["Pd", "1b", 0.5, 0.5, 0.1448], ["Ag", "1b", 0.5, 0.5, 0.8175]]}}, "values": {"formation_energy_eV_per_atom": -0.67, "energy_above_hull_meV_per_atom": 0, "cohesive_energy_eV_per_atom": 5.32, "band_gap_eV": 0.0, "states_at_fermi_level_per_eV_per_atom": 0.31, "unenhanced_sommerfeld_coefficient_mJ_per_K2_per_mol_of_atoms": 0.72, "density_g_per_cm3": 12.62, "volume_Å3_per_atom": 17.2, "magnetic_order": "none", "formation_energy_with_spin_orbit_eV_per_atom": -0.672, "band_gap_with_spin_orbit_eV": 0.0, "states_at_fermi_level_with_spin_orbit_per_eV_per_atom": 0.3, "dimensions_of_bonding": 3, "is_polar": true, "nearest_neighbours_Å": {"Hf–Pd": 2.74, "Pd–Pd": 2.82, "Pd–Ag": 2.84}, "neighbours": {"Hf1": "6 Pd (4 at 2.74, 1 at 2.83 and 1 at 3.05 Å), 4 Ag at 2.91 Å and 4 Hf at 3.44 Å", "Hf2": "9 Pd (4 at 2.79, 4 at 2.84 and 1 at 2.93 Å), 1 Ag at 2.92 Å and 4 Hf at 3.44 Å", "Pd1": "5 Hf (4 at 2.79 and 1 at 2.83 Å) and 5 Pd (1 at 2.82 and 4 at 2.89 Å)", "Pd2": "1 Pd at 2.82 Å, 5 Hf (4 at 2.84 and 1 at 3.05 Å) and 4 Ag at 2.84 Å", "Pd3": "5 Hf (4 at 2.74 and 1 at 2.93 Å), 1 Ag at 2.85 Å and 4 Pd at 2.89 Å", "Ag": "5 Pd (4 at 2.84 and 1 at 2.85 Å) and 5 Hf (4 at 2.91 and 1 at 2.92 Å)"}, "shortest_distances_of_other_pairs_Å": {"Ag–Ag": 3.44}, "lowest_mixture_of_other_formulas": [{"formula": "HfPdAg", "space_group": "Cmcm", "share_of_atoms": 0.5, "formation_energy_eV_per_atom": -0.493, "structure_is_from": "OQMD"}, {"formula": "Hf3Pd5", "space_group": "P4/mmm", "share_of_atoms": 0.333, "formation_energy_eV_per_atom": -0.797, "structure_is_by_analogy": true}, {"formula": "HfPd3", "space_group": "P6_3/mmc", "share_of_atoms": 0.167, "formation_energy_eV_per_atom": -0.881, "structure_is_from": "the Materials Project"}], "energy_above_that_mixture_meV_per_atom": -11}, "notes_on_the_results": {"notes": ["The relaxed crystal is itself among the listed phases, one from OQMD.", "No lower state came from starting with parallel spins."]}, "run_times": {"relaxation_and_ground_state": ["The learned potential PET-MAD, first guess at the structure, which DFT may not use (6 atoms): 16 s on 4 vCPUs (Intel Xeon).", "r²SCAN single point, 5 runs (6 atoms): from 14 s (294 k-points, light settings) to 32 s (784 k-points) on 4 vCPUs (Intel Xeon), summing to 1.7 min.", "r²SCAN relaxation (6 atoms, 384 k-points, 5 steps): 36 s on 4 vCPUs (Intel Xeon).", "r²SCAN single point with band energies (6 atoms, 432 k-points, bands at 205 k-points): 28 s on 4 vCPUs (Intel Xeon).", "r²SCAN single point with density of states (6 atoms, 216 k-points, 1,728-point k-mesh for the density of states): 20 s on 4 vCPUs (Intel Xeon).", "r²SCAN+SOC single point with density of states (6 atoms, 216 k-points, 1,728-point k-mesh for the density of states): 36 s on 16 vCPUs (Intel Xeon).", "Together these used 23 vCPU-minutes."]}}